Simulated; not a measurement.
{"molecule": "GaH3(PMe3)", "what": "The cross section and rate for the ionisation of trihydrido(trimethylphosphine)gallium by electrons, with its polarisability, in the gas", "formula": "C3H12GaP", "ligands": {"PMe3": "trimethylphosphine"}, "about": "Each species is calculated as one molecule in vacuum, in its lowest form found. Molecules are chosen to fill series, and some have never been made.", "series": ["The ions of MH3(PMe3), in the gas", "The ions of Ga(PMe3)X3, in the gas", "The ions of GaH3L (L neutral), in the gas"], "method": {"structure": "The lowest form found of the neutral, a singlet, from starts that the learned potential OrbMol-v2 proposed. It was relaxed in ωB97X-D3(BJ), in PySCF.", "cross_section": "The binary-encounter-Bethe (BEB) model of Kim and Rudd (Phys. Rev. A 50, 3954), a formula with no fitted constant, on the binding and kinetic energies of Hartree–Fock orbitals from PySCF 2.15.1. Those are in def2-TZVP. The level with the largest share (97%) of the orbital that ωB97X-D3(BJ)'s ion lacks is moved to ωB97M-V's vertical ionisation energy, as is any that lies above that, and the others keep Hartree–Fock's energies, which are often too deep. The rates depend strongly on those levels, so they're rougher than the peak. It's the total over all the ions that a collision gives, but leaves out excitation followed by autoionisation. Orbitals of like energies are listed together. Atoms beyond Ne have that basis uncontracted, and SBKJC core potentials, after Huo and Kim (Chem. Phys. Lett. 319, 576). Ionisation from those cores is left out.", "on_G₀W₀'s_levels": "The same sum, on ωB97X-D3(BJ)'s orbitals in that basis, with their binding energies from PySCF's G₀W₀ (density-fitted, by analytic continuation), and with no level moved. Each estimates a band of the photoelectron spectrum, without spin–orbit coupling, though beyond about 20 eV a real band often breaks up into satellites. Levels that DFT puts deeper than 40 eV only keep DFT's energies, and are marked so. A level's make-up is Löwdin's, in the free atoms' orbitals.", "dipole_and_polarisability": "ωB97M-V without its VV10 term, in PySCF, with all electrons in x2c-TZVPPall and diffuse functions. The polarisability is the electronic part alone, from the dipole in small static fields."}, "checks_against_measurements": ["On 13 measured peak cross sections of main-group molecules (etchants, CO2 and halides of Si, Ga, Ge and Sn), BEB on Hartree–Fock's levels is off by a mean of 1.54 Å² (20.6%), and it misses the limits that were set beforehand (20% in values, 50% in their differences, and 85% of those with the right sign). Its mean signed error is -9.8%, and its largest is 3.71 Å². Its differences between related molecules are 38% off, and 10 of the 11 that are clearly not zero have the right sign. On those 13, BEB on G₀W₀'s levels is off by 22.7%, and misses the limits too. On 7 more (alcohols, oxides of nitrogen and C2H2), which are too few to judge, the two are off by 12.5% and 20.6%, or 16.1% and 19.5% with a rough value for SiMe4.", "The rates, and the cross sections away from the peak, aren't checked.", "On 240 measured photoelectron bands up to 20 eV, of 50 small closed-shell molecules with no metal (matched in order), G₀W₀ is off by a mean of 0.24 eV (1.6%) and at most 1.0 eV, which passes the limit of 3% that was set beforehand. On 58 measured first bands of closed shells, many with heavy atoms, G₀W₀ is off by a mean of 0.15 eV (1.3%) and at most 0.5 eV, which passes the limit of 3% that was set beforehand. Radicals' aren't checked.", "On 16 measured polarisabilities (of hydrides, halides, three metallocenes and OsO4), ωB97M-V is off by a mean of 0.31 Å³ (3.6%), which passes the limit of 6% that was set beforehand, as do its trends. It had no case like this one, so this counts as unchecked."], "vertical_ionisation_energy_eV": {"ωB97M-V": 9.48, "PBE0-D3(BJ)": 9.24, "r²SCAN-D4": 9.09, "B2GP-PLYP-D3(BJ)": 9.45, "CCSD(T)": 9.58}, "Hartree–Fock_orbitals_[binding_eV,kinetic_eV,electrons]": [[10.2, 25.1, 2, "moved to the ionisation energy"], [10.3, 20.2, 4], [13.6, 29.1, 4], [15.4, 18.3, 2], [15.4, 27.6, 2], [15.9, 26.3, 4], [16.7, 24.1, 4], [17.4, 21.2, 2], [20.6, 22.4, 2], [26.4, 33.7, 4], [28.9, 29.3, 2], [30.2, 349.4, 10], [121.4, 166.8, 6], [177.4, 88.6, 2], [306.2, 435.9, 6]], "BEB_cross_section_Å²": {"10 eV": 0.0893, "12 eV": 0.979, "15 eV": 2.53, "20 eV": 6.04, "30 eV": 11.2, "50 eV": 15.3, "70 eV": 16.0, "100 eV": 15.4, "200 eV": 12.1, "500 eV": 7.18, "1000 eV": 4.41}, "its_peak": {"eV": 70, "Å²": 16.0}, "BEB_rate_coefficient_for_Maxwellian_electrons_m³_per_s": {"kT = 2 eV": {"value": 4.6e-16, "with_the_methods'_highest_and_lowest_ionisation_energies": [4.5e-16, 5.2e-16]}, "kT = 3 eV": {"value": 3.6e-15, "with_the_methods'_highest_and_lowest_ionisation_energies": [3.5e-15, 3.8e-15]}, "kT = 5 eV": {"value": 2.2e-14, "with_the_methods'_highest_and_lowest_ionisation_energies": [2.2e-14, 2.3e-14]}, "kT = 10 eV": {"value": 1.1e-13, "with_the_methods'_highest_and_lowest_ionisation_energies": [1.1e-13, 1.2e-13]}}, "on_G₀W₀'s_levels": {"G₀W₀_levels_[binding_eV,kinetic_eV,electrons,make-up]": [[9.8, 22.3, 4, "60% H 1s, 35% Ga 4p"], [9.8, 27.3, 2, "41% P 3p, 22% H 1s"], [12.8, 29.7, 4, "61% C 2p"], [14.3, 20.3, 2, "41% H 1s, 37% Ga 4s"], [14.5, 28.3, 2, "59% C 2p, 39% H 1s"], [15.0, 26.8, 4, "60% C 2p, 36% H 1s"], [15.7, 24.4, 4, "58% C 2p, 29% H 1s"], [16.1, 20.9, 2, "47% C 2p, 27% H 1s"], [18.7, 24.3, 2, "35% C 2p, 25% P 3s"], [23.3, 38.2, 4, "52% C 2s, 35% H 1s"], [24.3, 349.4, 10, "98% Ga 3d"], [25.1, 26.4, 2, "40% C 2s, 24% P 3s"], [103.6, 165.7, 6, "100% Ga 3p", "DFT's"], [154.5, 87.9, 2, "99% Ga 3s", "DFT's"], [280.2, 435.5, 6, "99% C 1s", "DFT's"]], "BEB_cross_section_Å²": {"10 eV": 0.0997, "12 eV": 1.11, "15 eV": 2.88, "20 eV": 6.99, "30 eV": 12.7, "50 eV": 17.0, "70 eV": 17.7, "100 eV": 16.9, "200 eV": 13.3, "500 eV": 7.87, "1000 eV": 4.84}, "its_peak": {"eV": 69, "Å²": 17.7}, "BEB_rate_coefficient_for_Maxwellian_electrons_m³_per_s": {"kT = 2 eV": 5.4e-16, "kT = 3 eV": 4.1e-15, "kT = 5 eV": 2.6e-14, "kT = 10 eV": 1.3e-13}, "agreement": "Its first level, at 9.75 eV, is 3% above ωB97M-V's vertical ionisation energy without its spin–orbit shift. Its peak is 10% above that on Hartree–Fock's levels, and its rate at kT = 3 eV is 16% above theirs."}, "in_ωB97M-V": {"dipole_moment_D": 5.83, "mean_polarisability_Å³": 15.2}, "atoms_in_ωB97X-D3(BJ)_Å": "Ga 0.000 0.000 0.000; H -0.891 0.608 -1.161; H 1.317 0.792 0.385; H 0.051 -1.580 0.114; C -3.037 -0.235 1.847; P -1.385 0.515 1.910; C -1.700 2.287 2.145; C -0.697 -0.037 3.496; H -2.931 -1.327 1.779; H -3.635 0.023 2.734; H -3.553 0.115 0.941; H -2.191 2.685 1.245; H -0.739 2.808 2.269; H -2.336 2.475 3.024; H -1.360 0.214 4.338; H 0.283 0.439 3.646; H -0.546 -1.126 3.460", "run_times": ["ωB97X-D3(BJ) relaxations of a neutral species, with its vibrations, and its single points in four functionals and with spin–orbit coupling, and its ions at that structure, its Hartree–Fock orbitals and its dipole in small fields, in PySCF (17 atoms): 607 s on 8 vCPUs (AMD EPYC).", "ωB97X-D3(BJ) single points of a neutral and its cation, with the neutral's Hartree–Fock orbitals and G0W0 levels, in PySCF (17 atoms): 171 s on 4 vCPUs (AMD EPYC)."]}